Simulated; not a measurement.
{"formula": "Gd3Pt", "space_group": "Pnma", "property": "relaxed structure and formation energy", "method": {"name": "r²SCAN", "program": "dft", "known_error": "On alloys and other crystals with few anions or none in our tests, it missed measured formation enthalpies by 0.05 eV per atom and volumes by 1.5% on average. Its competing phases and elements may have used any of our builds. Put on one zero, their energies agreed within 0.13 meV per atom in nine of ten, but about one magnetic run in fifty ended in another state."}, "notes": ["A learned potential took the relaxation's first steps, and DFT finished it. No distortion of lower symmetry was looked for, except any that an order of spins or orbitals brings, so the crystal may be unstable against one.", "The values with spin–orbit coupling rest on a further run, with no atom moved and the spins started along c. All the others leave it out.", "The hull is built from a list of measured and predicted phases of these elements, in the same method. Most of those were relaxed by a learned potential and then loosely by DFT, which in a few left the potential's cell as it was.", "In our tests the cohesive energies of 22 transition metals missed by 0.4 eV per atom on average, and a compound carries its elements' errors in proportion.", "The states at the Fermi level are averaged over about 0.1 eV.", "A label such as Gd1 counts that element's sites, in the structure's order.", "The formation energy is relative to ferromagnetic hcp Gd and fcc Pt.", "Our list of phases has no other structure of this formula, so none was compared.", "r²SCAN can choose the wrong magnetic order in a metal."], "caution": "Some of these results are doubtful; see the notes after them.", "structure": {"cell": {"a": 7.165, "b": 10.003, "c": 6.454}, "sites": [["Gd", "4c", 0.0397, 0.25, 0.157], ["Gd", "8d", 0.1798, 0.0642, 0.6665], ["Pt", "4c", 0.3828, 0.25, 0.927]], "relaxed_in": "r²SCAN", "before_relaxation": {"source": "a calculated one from the Materials Project", "space_group": "Pnma", "cell": {"a": 7.18, "b": 9.765, "c": 6.537}, "sites": [["Gd", "4c", 0.0301, 0.25, 0.1352], ["Gd", "8d", 0.1796, 0.0601, 0.675], ["Pt", "4c", 0.3876, 0.25, 0.9451]]}}, "values": {"formation_energy_eV_per_atom": -0.692, "energy_above_hull_meV_per_atom": 19, "cohesive_energy_eV_per_atom": 5.13, "band_gap_eV": 0.0, "states_at_fermi_level_per_eV_per_atom": 0.86, "unenhanced_sommerfeld_coefficient_mJ_per_K2_per_mol_of_atoms": 2.02, "density_g_per_cm3": 9.58, "volume_Å3_per_atom": 28.91, "magnetic_order": "ferromagnetic", "kind_of_order_is_decided_in_this_method": false, "net_moment_μB_per_formula_unit": 23.81, "formation_energy_with_spin_orbit_eV_per_atom": -0.684, "band_gap_with_spin_orbit_eV": 0.0, "states_at_fermi_level_with_spin_orbit_per_eV_per_atom": 0.89, "dimensions_of_bonding": 3, "is_polar": false, "nearest_neighbours_Å": {"Gd–Pt": 2.87}, "neighbours": {"Gd1": "2 Pt at 2.87 and 2.91 Å (144° apart) and 12 Gd at 3.69 to 3.91 Å", "Gd2": "3 Pt (1 at 2.89, 1 at 2.90 and 1 at 3.53 Å, the nearest two 95° apart) and 11 Gd at 3.59 to 3.91 Å", "Pt": "8 Gd (6 at 2.87 to 2.91 and 2 at 3.53 Å)"}, "lowest_mixture_of_other_formulas": [{"formula": "Gd7Pt3", "space_group": "P6_3mc", "share_of_atoms": 0.833, "formation_energy_eV_per_atom": -0.853, "structure_is_by_analogy": true}, {"formula": "Gd", "share_of_atoms": 0.167}], "energy_above_that_mixture_meV_per_atom": 19}, "notes_on_the_results": {"notes": ["The relaxed crystal is itself among the listed phases, one from the Materials Project, and the Materials Project or the COD lists a sample in its space group.", "The magnetic order is undecided, since the lowest states are too close to rank with confidence."]}, "run_times": {"relaxation_and_ground_state": ["r²SCAN single point, 2 runs (16 atoms, 24 k-points, spin-polarised): 40 to 70 s each on 4 vCPUs (AMD EPYC).", "r²SCAN single point, 15 runs (spin-polarised): from 21 s (16 atoms, 96 k-points, light settings) to 1.9 min (16 atoms, 200 k-points) on 16 vCPUs (AMD EPYC), summing to 13 min.", "r²SCAN relaxation, 3 runs (16 atoms, 90 k-points, spin-polarised): from 54 s to 2.0 min (both of those: 6 steps) on 16 vCPUs (AMD EPYC), summing to 4.8 min.", "r²SCAN single point with band energies (16 atoms, 200 k-points, bands at 110 k-points, spin-polarised): 97 s on 16 vCPUs (AMD EPYC).", "r²SCAN single point with density of states (16 atoms, 54 k-points, 432-point k-mesh for the density of states, spin-polarised): 43 s on 16 vCPUs (AMD EPYC).", "r²SCAN+SOC single point with density of states (16 atoms, 54 k-points, 432-point k-mesh for the density of states): 3.3 min on 16 vCPUs (AMD EPYC).", "Together these used 6.4 vCPU-hours."]}}